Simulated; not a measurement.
{"formula": "K2PtF6", "space_group": "P-3m1", "property": "refractive index and optical absorption", "method": {"name": "r²SCAN by independent particles, moved to HSE06's gap, without excitons, local fields, phonons or spin–orbit coupling", "program": "dft", "known_error": "In our tests on 54 crystals with direct gaps over 1.2 eV, it missed the refractive index measured below the gap by 3% on average, while Abbe numbers were about a quarter too high, and absorption near the edge was often only half the measured."}, "notes": ["If p, d or f levels of Pt form a band edge, spin–orbit coupling mixes them, which can brighten a weak or forbidden transition, though not one that parity forbids.", "If this gap lies between the filled and the empty d levels of Pt, excitations within that shell can absorb light far below it.", "The onsets share the error of HSE06's gap. We have no test on such crystals, and in our tests on nine compounds of Pd, Pt or Ir without moments, none an oxide, fluoride or chloride, HSE06 missed the measured gap by 0.3 eV on average, either way.", "The remaining notes are on the crystal's structure and ground state.", "In our tests on compounds of Rh, Ir, Pd, Pt or Au with oxygen or a halogen, the gap in r²SCAN was typically 30 to 50% narrower than HSE06's, which may itself be too wide.", "With spin–orbit coupling a gap in r²SCAN is usually too narrow, so it needn't be nearer the real one than the gap without."], "caution": "Some of these results are doubtful; see the notes after them.", "values": {"refractive_index_at_long_wavelengths": 1.59, "electronic_permittivity": 2.51, "refractive_index_at_589_nm": 1.6, "refractive_index_at_589_nm_by_polarisation": {"across c": 1.61, "along c": 1.57}, "birefringence_at_long_wavelengths": 0.039, "birefringence_at_589_nm": 0.041, "abbe_number": 54, "onset_of_direct_absorption_at_1_per_μm_eV": 5.11, "onset_above_band_gap_eV": 0.26, "onset_of_direct_absorption_at_10_per_μm_eV": 7.27, "direct_absorption_at_589_nm_per_μm": 0, "efficiency_of_an_ideal_solar_cell_0.5_μm_thick_by_direct_absorption_percent": 0.0}, "measured": ["The measured refractive index is 1.5, for light polarised along c, on a powder (Swanson et al., NBS Circular 539, 1956).", "The measured refractive index is 1.528, for light polarised in the basal plane, on a powder (Swanson et al., NBS Circular 539, 1956).", "An index that is measured with visible or near-infrared light lies above its long-wavelength limit, and the more so the nearer the light is to the gap.", "Measured: refractive index 1.532 (single crystal, middle principal value)."], "structure": {"cell": {"a": 5.771, "c": 4.57}, "sites": [["K", "2d", "1/3", "2/3", 0.284], ["Pt", "1a", 0, 0, 0], ["F", "6i", 0.1646, 0.8354, 0.7724]], "relaxed_in": "r²SCAN", "starting_structure": "a measured one from the Crystallography Open Database"}, "ground_state": {"method": "r²SCAN", "program": "dft", "energy_above_hull_meV_per_atom": 0, "magnetic_order": "none"}, "notes_on_the_results": {"notes": ["Every transition is moved up by 1.69 eV, which makes the least direct gap 4.87 eV, as in HSE06. That is also its band gap, to within 0.02 eV.", "The transition across r²SCAN's least direct gap, at L, is forbidden or nearly so: its Kane energy 2|p|²/m is under 0.01 eV. The first transition at that point whose mean Kane energy is 1 eV or more lies 2.98 eV higher.", "The polarisations' onsets lie close together: their spread, from where one reaches 1 per μm to where all do, is 0.05 eV.", "Up to 12 eV, the mean ε₂, smoothed, has peaks of 0.14 at 5.3 eV, 4.3 at 7.9 eV and 9.4 at 9.1 eV.", "Spin–orbit coupling, which is left out, narrows the least direct gap by 0.20 eV, and may move the onsets by as much.", "The remaining notes are on the crystal's structure and ground state.", "Only estimates put some other structures of this formula higher, so one may still be lower. They rest partly on a stored DFT result in the DFT code's r²SCAN+rVV10, shifted by a fit to the scale of the DFT code's r²SCAN, and partly on a structure that a learned potential relaxed, and DFT didn't."]}, "run_times": {"this_property": ["HSE06 single point with band energies (9 atoms, 48 k-points, bands at 1 k-point): 11 s on 16 vCPUs (AMD EPYC).", "r²SCAN single point with independent-particle optics, 2 runs (9 atoms, 150 k-points): 6 s (1 k-point for the optics, 21 empty bands) and 4.6 min (34 empty bands) on 4 vCPUs (AMD EPYC).", "Together these used 22 vCPU-minutes."]}}